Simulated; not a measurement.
{"formula": "Cs5NaCl6", "space_group": "C2/m", "property": "orbital make-up of the electronic states", "method": {"name": "r²SCAN+rVV10, with Löwdin's projections of the states", "program": "our DFT code", "known_error": "In our tests on 61 crystals, our DFT code and VASP agreed within 0.05 eV on a centre and 1 point on a share nine times in ten, but another choice of orbitals often changes a share by 10 to 60% of itself, and typically moves a centre by 0.1 eV, or by 0.3 for an early metal's d and 0.7 for a metal's p."}, "notes": ["Our DFT code projects the states on free atoms' orbitals, made orthogonal by Löwdin's method, and our own script averages over energy, so counts and shares are approximate.", "A shell's centre is the mean energy of the middle 80% of its filled states, over all its element's atoms, and its marks are the means around their 10% and 90% points. Its count includes its share of the bonds, so a formally empty shell has one too.", "Energies are from the valence-band top, and states are counted down to −17 eV. A shell may have gaps between its marks, so its centre is a mean and needn't be a level. Weight in a distant band can pull a mark far out, and the centre too.", "The shares of the highest filled and the lowest empty state are means over any states that are degenerate with them. Those within 0.3 eV can differ, since a flatter band nearby can outweigh that state.", "The empty d shell of Cs isn't projected on, so the other atoms' shares take in part of that weight.", "These states are calculated without spin–orbit coupling, which would split Cs 5p.", "The remaining notes are on the crystal's structure and ground state.", "The gap of a halide in r²SCAN+rVV10 is typically 25 to 35% too narrow, by our tests."], "caution": "Some of these results are doubtful; see the notes after them.", "values": {"filled_shells": {"Cs 5p": {"electrons_per_atom": 6.0, "centre_eV": -5.95, "lower_mark_eV": -6.2, "upper_mark_eV": -5.7}, "Cl 3p": {"electrons_per_atom": 5.8, "centre_eV": -0.37, "lower_mark_eV": -0.8, "upper_mark_eV": -0.1}}, "shares_within_0.3_eV_of_the_valence_band_top_percent": {"Cl 3p": 96, "the rest": 4}, "shares_within_0.3_eV_of_the_conduction_band_bottom_percent": {"Cl 3p": 2, "the rest": 98}, "shares_of_the_highest_filled_state_percent": {"Cl 3p": 95, "the rest": 5}, "shares_of_the_lowest_empty_state_percent": {"the rest": 100}}, "structure": {"cell": {"a": 8.273, "b": 14.195, "c": 8.169, "beta": 109.69}, "sites": [["Cs", "2a", 0, 0, 0], ["Cs", "4g", 0, 0.324, 0], ["Cs", "4h", 0, 0.1639, 0.5], ["Na", "2d", 0, 0.5, 0.5], ["Cl", "4i", 0.2819, 0, 0.7379], ["Cl", "8j", 0.2219, 0.3517, 0.7247]], "relaxed_in": "r²SCAN+rVV10", "starting_structure": "a calculated one from the Alexandria database"}, "ground_state": {"method": "r²SCAN+rVV10", "program": "our DFT code", "energy_above_hull_meV_per_atom": 73, "magnetic_order": "none"}, "notes_on_the_results": {"notes": ["The highest energy at which Cs 5p holds most of the states is −5.65 eV, and the next band begins 4.60 eV above that.", "The rest of the states lies in shells that aren't named, such as most elements' outer s, or in no orbital, as between the atoms. At the conduction-band bottom it is so large that the named shells are a poor description. Most metals' empty p shells aren't projected on, so their neighbours' counts and shares take in part of that weight."]}, "run_times": {"this_property": ["Our DFT code, r²SCAN+rVV10 single point with density of states (12 atoms, 4×4×4 k-mesh, 8×8×8 k-mesh for the density of states): 18 s on 16 vCPUs (AMD EPYC)."]}}